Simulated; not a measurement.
{"formula": "Ba2CaMg", "space_group": "P4mm", "property": "magnetic ground state among collinear orders", "method": {"name": "r²SCAN", "program": "dft", "known_error": "On metals with no moment on V to Ni or in an f shell in our tests, it told rightly whether a magnet has a net moment or is an antiferromagnet in 4 of 7, gave moments to 7 of 18 that have no magnetic order, and made weak magnets' moments several times too large. Its competing phases and elements may have used any of our builds. Put on one zero, their energies agreed within 0.13 meV per atom in nine of ten, but about one magnetic run in fifty ended in another state."}, "notes": ["The moments are spins alone, and a site's is that within a sphere whose radius is about 0.4 of its atom's shortest bond.", "A label such as Ba2 counts that element's sites, in the structure's order.", "The polarisation is averaged over about 0.1 eV."], "caution": "Some of these results are doubtful; see the notes after them.", "structure": {"cell": {"a": 4.285, "c": 10.615}, "sites": [["Ba", "1a", 0, 0, 0], ["Ba", "1b", 0.5, 0.5, 0.3439], ["Ca", "1a", 0, 0, 0.6307], ["Mg", "1b", 0.5, 0.5, 0.7843]], "relaxed_in": "r²SCAN", "starting_structure": "a calculated one from the Alexandria database"}, "values": {"magnetic_order": "ferromagnetic", "kind_of_order_is_decided_in_this_method": true, "net_moment_μB_per_formula_unit": 0.27, "magnetisation_T": 0.016, "site_moments_μB": {"Ba2": 0.07}, "spin_polarisation_at_fermi_level_percent": 32, "list_of_orders": [{"order": "parallel spins", "energy_meV_per_magnetic_atom": 0}, {"order": "no moments", "energy_meV_per_magnetic_atom": 78}]}, "ground_state": {"method": "r²SCAN", "program": "dft", "energy_above_hull_meV_per_atom": 30}, "notes_on_the_results": {"notes": ["By their coarse meshes of k-points, the list's energies can be several meV off.", "DFT often gives a metal weak moments that the real one lacks, so this one's may not be real.", "This is the lowest state found from five collinear starts. The list's distances and energies, per magnetic atom, are from rougher runs with fewer k-points, on the structure relaxed from parallel spins. With the two compared states relaxed and with the full k-points, the best other state lies 75 meV per magnetic atom higher. Most of the moment lies outside the spheres of the atoms that count as magnetic, so these energies aren't couplings between those atoms' spins. The atoms that count as magnetic here are half of the Ba."]}}